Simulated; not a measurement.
{"property": "core-level binding energies and their shifts (XPS)", "surface": "bare C54-TiSi₂(001)", "species": "H2Se (hydrogen selenide), adsorbed whole. Its Se is bonded to 1 Ti of the surface.", "structure_from": "r²SCAN+rVV10 in our DFT code relaxed it, after a search with a learned potential. It's the lowest structure found in which the adsorbate stays whole, but the search also met a lower product of a reaction. In that functional it lies at -0.93 eV from the clean slab and the free adsorbate.", "series": ["Core levels after adsorption of the hydrides of Ge, As, Se and Br on bare C54-TiSi₂(001), changing the element", "Core levels after adsorption of the hydrides of group 16 on bare C54-TiSi₂(001), changing the element", "Core levels after adsorption of H2Se on bare silicides and aluminides, changing the compound"], "slab": "The slab was cut from the bulk crystal, with 4 atomic layers. The lowest 2 are held at the bulk's places. Here its cell has 32 Ti, 64 Si, Se and 2 H in all, on 1.57 nm², which makes 0.64 of the added species per nm². This four-layer slab takes a slight (2×1) distortion, which is calculated and not a measured one. The clean face is metastable, as a rearranged form of a slab of 96 atoms lies about 1.1 eV lower in r²SCAN+rVV10.", "definition": "A binding energy is the energy that takes one electron out of that atom's core shell, with the other electrons relaxed and the nuclei held, as in the main line of an X-ray photoelectron spectrum (XPS). It counts from the Fermi level. For a shift from a gas, the clean face's work function is added. A shift is this line less the other, so that a positive one is a higher binding energy. Its initial-state part is the change in the depth of the shell's Kohn–Sham level without a hole, and its final-state part is the rest, which is negative where the hole is better screened. Satellites, multiplets and vibrations are left out.", "method": "Plane-wave PAW DFT in VASP 6.6.1, in r²SCAN, RPBE and PBEsol, all on that one structure, with a cutoff of 450 eV, real-space projectors, Gaussian smearing of 0.15 eV, a Γ-centred 3×3 mesh, and the Coulomb kernel cut off across the vacuum. The PAW files are Ti_sv, Si_GW, Se_GW and H. Each energy is the difference of two self-consistent total energies, with and without the hole (ΔSCF). The hole is spherical and has no spin, and the rest of the core is frozen. The runs have no spin. The electron goes to the Fermi level. Our own classical correction, for a charge and its mirror image with the calculated dipole, takes out the repulsion of the hole's periodic images. Charges are Bader's, from critic2, and count the hole's own. They're only a rough guide to a shift, since a hole makes its atom's basin swell, and the border between two atoms of one element moves easily. So a species' gain of Bader electrons overstates what the hole draws from the slab, most of all where its atom is bonded to the surface. A bond here is a distance within about 0.4 Å of the sum of two covalent radii.", "scale": "The calculation gives only differences, so each functional is made to match one measured line of each element, which no shift depends on: Se 3d5/2 at 53.1 eV from the Fermi level in 2H-NbSe₂ (as given by Merentsov et al., 2023); Ti 2p3/2 at 453.8 eV from the Fermi level in titanium (as given by the X-Ray Data Booklet); Si 2p3/2 at 107.1 eV in SiH4 gas (our estimate from the 107.3 eV that Ozaki et al., 2016 give for Si 2p, which we take for the doublet's centre).", "known_errors": "Our lab check was on faces of metals, clean and with atoms or small molecules. r²SCAN missed 19 measured shifts of the substrate's own top atoms by 0.07 eV on average, or 20% of their mean size (RPBE by 0.06 eV and PBEsol by 0.06 eV), and by 0.1 at most, and had the right sign in 15 of the 15 of 0.2 eV or more. It missed 34 binding energies by 0.20 eV on average, or 0.05% (RPBE by 0.26 eV and PBEsol by 0.27 eV), and by 0.7 at most. In a change of those from one species or surface to another it missed by 0.29 eV, or 23% of the changes' mean size. That met our own marks. It had no case like this one, with such a species on this sort of substrate, so these values' errors may be larger. The scale of Se and Ti is set in a metallic crystal, and carries over to other materials less well. On such scales r²SCAN's binding energies of gases were off from measurements by -0.1 to +0.1 eV for Sn, -1.2 to -0.3 eV for Ti, -1.1 to -0.3 eV for Cr, +0.3 to +0.4 eV for Fe and +0.2 to +0.9 eV for Co (at most 0.3%), and no other element was tested. A distance between such a line and another element's has that error too, and shifts between like compounds should be surer. On the molecules by which we chose the PAW files, r²SCAN's shifts differed on average from those of all-electron PySCF, whose whole core relaxes, by 0.03 eV for Se (2%; 2 molecules; 0.03 eV in the final-state part alone), 0.09 eV for Ti (3%; 3 molecules; 0.10 eV in the final-state part alone) and 0.18 eV for Si (7%; 6 molecules; 0.11 eV in the final-state part alone). In tests on Al, Cu or Ru, a line moved by 0.02 eV on average and 0.07 at most with the holes twice as far apart, at the same coverage (6 holes, in PBEsol); by 0.01 eV on average and 0.02 at most with a finer k-mesh (6 holes, in PBEsol); by 0.04 eV on average and 0.14 at most with a cutoff of 600 eV and exact projectors (6 holes, in r²SCAN). At the top of a tall species the holes' distance moved one by 0.11 eV. No thicker slab of a metal was tested. No shift of a surface species from a free molecule was checked against measurements, and such a one also has the error of the face's vacuum level. The lines are for this coverage, and include the field of the species in the other cells. In three PBEsol tests outside metals, a quarter of the coverage moved a line by 0.14 to 0.37 eV, or 14 to 27% of the species' change to the vacuum level. A line also depends on its structure: bonds 0.02 Å shorter moved one molecule's Hf 4f by 0.22 eV.", "substrate": {"about": "Its own lines are of a hole in a supercell of 108 atoms of the bulk crystal, at the slab's calculated lattice. The scales' crystals have lattices of their own, so even a pure metal's line can differ a little from the one that sets its scale.", "binding_energy_eV": {"Ti 2p3/2": {"r²SCAN": 453.35, "RPBE": 453.39, "PBEsol": 453.36}, "Si 2p3/2": {"r²SCAN": 98.97, "RPBE": 99.08, "PBEsol": 99.16}}, "clean_face's_work_function_eV": {"r²SCAN": 3.76, "RPBE": 3.66, "PBEsol": 3.84}, "work_function_with_the_species_in_r²SCAN_eV": 3.51}, "lines": [{"line": "Se 3d5/2", "atom": "Se1", "which_is": "Se in H2Se, bonded to 2 H, and to Ti of the surface", "atoms_like_it_with_itself": 1, "bond_lengths_ang": {"H": [1.47, 1.48], "surface Ti": [2.72]}, "height_over_the_clean_face's_outermost_heavy_atom_ang": 2.7, "binding_energy_eV": {"r²SCAN": 56.55, "RPBE": 56.28, "PBEsol": 56.2}, "shifts": [{"from": "free H2Se's Se bonded to 2 H", "eV": {"r²SCAN": -2.16, "RPBE": -2.34, "PBEsol": -2.17}, "initial-state_part_in_r²SCAN_eV": 1.13, "final-state_part_in_r²SCAN_eV": -3.29}], "in_r²SCAN": {"bader_charge_without_and_with_the_hole_e": [0.09, 0.04], "species'_gain_of_bader_electrons_with_the_hole": 0.77, "correction_for_the_hole's_images_already_included_eV": 0.0}}, {"line": "Ti 2p3/2", "atom": "Ti2", "which_is": "surface Ti bonded to 8 Si, and to Se of the species", "atoms_like_it_with_itself": 1, "bond_lengths_ang": {"Si": "2.55 to 2.89", "species Se": [2.72]}, "height_over_the_clean_face's_outermost_heavy_atom_ang": 0.0, "binding_energy_eV": {"r²SCAN": 453.83, "RPBE": 453.83, "PBEsol": 453.8}, "shifts": [{"from": "the substrate's own line", "eV": {"r²SCAN": 0.48, "RPBE": 0.43, "PBEsol": 0.44}, "initial-state_part_in_r²SCAN_eV": 0.81, "final-state_part_in_r²SCAN_eV": -0.33}], "in_r²SCAN": {"bader_charge_without_and_with_the_hole_e": [1.25, 0.85], "correction_for_the_hole's_images_already_included_eV": 0.0}}], "agreement_of_the_functionals": {"shifts_whose_sign_they_agree_on": 2, "shifts_whose_sign_they_disagree_on": 0, "their_mean_span": "0.11 eV, or 8% of the shifts' mean size"}, "clean_face's_top_atoms'_binding_energies_in_r²SCAN_eV": ["Ti bonded to 8 Si, 0.1 Å deep: 453.74", "Ti bonded to 10 Si, 2.2 Å deep: 453.35", "Ti bonded to 10 Si, 2.1 Å deep: 453.68"], "structure": {"about": "In Å, with z along the outward normal. The atoms with lines are numbered, and the rest of the species and the slab's nearest atoms follow.", "cell_ang": [[12.547, 0.0, 0.0], [-1.763, 12.492, 0.0], [0.0, 0.0, 20.0]], "atoms": ["Se1 0.00 0.00 0.00", "Ti2 -0.13 0.06 -2.72", "H -0.24 1.42 0.30", "H -1.37 -0.34 0.43", "Si -0.55 1.38 -4.86", "Si 0.39 -1.24 -4.90", "Si 0.73 -2.39 -2.78", "Si 1.77 2.00 -2.71", "Si -2.83 0.78 -2.79", "Si 2.65 -0.39 -2.73", "Si -0.98 2.77 -2.69", "Si -1.79 -2.30 -2.78", "Ti -2.30 -0.76 -4.82", "Ti 2.18 0.81 -4.92"]}, "run_times": ["the ground state of a slab in VASP, in PBEsol and then RPBE and then r²SCAN (99 atoms): 2,919 s on 16 vCPUs (Intel Xeon).", "a core hole of a slab in VASP, in PBEsol and then RPBE and then r²SCAN, 2 runs (99 atoms): 2,304 to 5,356 s each on 16 vCPUs (Intel Xeon)."]}